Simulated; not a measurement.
{"formula": "HfTa2Pd9", "space_group": "I4/mmm", "property": "electric field gradients and quadrupole couplings", "method": {"name": "r²SCAN", "program": "our DFT code", "known_error": "In our tests on 74 crystals, 83 quadrupole couplings of various elements lay typically 10% from the measured ones, and within 25% four times in five, though small ones can be far off."}, "notes": ["The gradients are for atoms at rest. Vzz is the tensor's principal value of largest size. A coupling is the size of eQVzz/h, for the isotope's tabulated quadrupole moment Q (Stone, IAEA, INDC(NDS)-0833, 2021). A site's number counts its element's sites in the structure's order.", "Spin–orbit coupling is left out, which can move the gradients at and beside Hf and Ta. In our tests it moved some heavy elements' by next to nothing, and Bi's in Bi₂Se₃ by over half."], "caution": "Some of these results are doubtful; see the notes after them.", "structure": {"cell": {"a": 3.918, "c": 24.099}, "sites": [["Hf", "2a", 0, 0, 0], ["Ta", "4e", 0, 0, 0.3333], ["Pd", "2b", 0, 0, 0.5], ["Pd", "4d", 0, 0.5, 0.25], ["Pd", "4e", 0, 0, 0.1681], ["Pd", "8g", 0, 0.5, 0.0863]], "relaxed_in": "r²SCAN", "starting_structure": "a calculated one, made by putting other elements into a structure from the Materials Project or the Crystallography Open Database and relaxing it with the learned potential PET-OMat"}, "values": {"sites": {"Hf": {"Vzz_1e21_V_per_m2": -9.9, "asymmetry": 0.0, "Vzz_axis": "along c", "isotope": "177Hf", "quadrupole_coupling_size_MHz": 807, "highest_NQR_line_MHz": 173}, "Ta": {"Vzz_1e21_V_per_m2": -9.2, "asymmetry": 0.0, "isotope": "181Ta", "quadrupole_coupling_size_MHz": 705, "highest_NQR_line_MHz": 151}, "Pd1": {"Vzz_1e21_V_per_m2": -17.5, "asymmetry": 0.0, "isotope": "105Pd", "quadrupole_coupling_size_MHz": 279, "highest_NQR_line_MHz": 83.8}, "Pd2": {"Vzz_1e21_V_per_m2": 1.86, "asymmetry": 0.0, "isotope": "105Pd", "quadrupole_coupling_size_MHz": 29.7, "highest_NQR_line_MHz": 8.91}, "Pd3": {"Vzz_1e21_V_per_m2": -13.7, "asymmetry": 0.0, "isotope": "105Pd", "quadrupole_coupling_size_MHz": 218, "highest_NQR_line_MHz": 65.4}, "Pd4": {"Vzz_1e21_V_per_m2": 3.74, "asymmetry": 0.25, "isotope": "105Pd", "quadrupole_coupling_size_MHz": 59.7, "highest_NQR_line_MHz": 17.7}}}, "ground_state": {"method": "r²SCAN", "program": "our DFT code", "energy_above_hull_meV_per_atom": 19, "magnetic_order": "none"}, "notes_on_the_results": {"notes": ["The gradient at Pd1, Pd2, Pd3 and Pd4 is what is left of large parts that cancel. In our repeats of gradients over 0.3 × 10²¹ V/m² that passed our other checks, our DFT code's and VASP's sizes differed by over a quarter at 3 of 36 sites of Pd and 12 of 55 of Pt.", "At Ta, Pd1, Pd2, Pd3 and Pd4, a coarser mesh of k-points may change the gradient by up to a quarter, or by 0.04 × 10²¹ V/m² where it is small."]}, "run_times": {"this_property": ["Our DFT code, r²SCAN single point with electric field gradients (12 atoms, 1,024 k-points): 17 s on 16 vCPUs (AMD EPYC).", "Our DFT code, r²SCAN single point with electric field gradients (12 atoms, 484 k-points): 29 s on 4 vCPUs (AMD EPYC).", "Together these used 6.5 vCPU-minutes."]}}